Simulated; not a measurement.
{"formula": "SrSe2", "space_group": "I4/mcm", "property": "Seebeck coefficient against doping and temperature", "of": {"carriers": "electrons"}, "method": {"name": "Boltzmann equation at a constant relaxation time, on r²SCAN's bands with spin–orbit coupling and without rVV10", "program": "The DFT code and BoltzTraP2 26.3.1", "known_error": "In our tests on 18 doped crystals with gaps under 1 eV in r²SCAN, it missed 76 measured coefficients by 24 μV/K in the median, and nine in ten by under 100."}, "notes": ["BoltzTraP2 interpolated the bands from 489 k-points that symmetry leaves distinct, and misses further points near the edges by about 1 meV.", "Each mass is that of one parabolic band with as many electrons and the same conductivity or Seebeck coefficient. Those are of the electrons alone, and count the undoped crystal's own among them.", "The values without an axis are for grains of all orientations side by side.", "While one sign of carrier conducts, the coefficient depends on how the relaxation time changes with energy, and not on its length. The second set of values has scattering in proportion to the density of states, which in doped crystals missed measurements by more, nearly always falling short, and sometimes had the wrong sign.", "Doping only moves the Fermi level in the static crystal's bands, which is crude at 10²¹ per cm³. Phonon drag and polarons are left out, and whether the crystal can be so doped or so heated isn't calculated."], "caution": "Some of these results are doubtful; see the notes after them.", "structure": {"cell": {"a": 6.425, "c": 7.945}, "sites": [["Sr", "4a", 0, 0, 0.25], ["Se", "8h", 0.1321, 0.6321, 0]], "relaxed_in": "r²SCAN+rVV10", "starting_structure": "a calculated one from the Alexandria database"}, "values": {"net_doping_per_cm3": [1e+18, 1e+19, 1e+20, 1e+21], "seebeck_coefficient_microvolt_per_K": {"300 K": [-579, -382, -197, -79], "600 K": [-693, -495, -302, -140], "900 K": [-583, -556, -362, -181]}, "seebeck_coefficient_with_scattering_by_density_of_states_microvolt_per_K": {"300 K": [-513, -317, -137, -22], "600 K": [-611, -414, -222, -72], "900 K": [-45, -466, -286, -121]}, "seebeck_coefficient_by_axis_microvolt_per_K": {"a": {"300 K": [-580, -383, -198, -80], "600 K": [-695, -498, -304, -142], "900 K": [-586, -559, -365, -183]}, "c": {"300 K": [-566, -369, -183, -55], "600 K": [-660, -462, -268, -99], "900 K": [-537, -511, -317, -133]}}, "conductivity_over_relaxation_time_1e18_per_ohm_m_s": {"300 K": [0.061, 0.61, 5.9, 52], "600 K": [0.054, 0.54, 5.4, 48], "900 K": [0.062, 0.49, 4.8, 45]}, "conductivity_over_relaxation_time_by_axis_1e18_per_ohm_m_s": {"a": {"300 K": [0.083, 0.83, 8.2, 73], "600 K": [0.076, 0.76, 7.5, 68], "900 K": [0.087, 0.69, 6.8, 64]}, "c": {"300 K": [0.016, 0.16, 1.5, 10], "600 K": [0.012, 0.12, 1.2, 8.4], "900 K": [0.011, 0.09, 0.87, 6.8]}}, "undoped_seebeck_coefficient_microvolt_per_K": {"600 K": -74, "900 K": -64}, "undoped_seebeck_coefficient_with_scattering_by_density_of_states_microvolt_per_K": {"600 K": 619, "900 K": 438}, "undoped_seebeck_coefficient_by_axis_microvolt_per_K": {"a": {"600 K": -74, "900 K": -66}, "c": {"600 K": -83, "900 K": -34}}, "undoped_conductivity_over_relaxation_time_1e18_per_ohm_m_s": {"600 K": 0.00092, "900 K": 0.038}, "undoped_conductivity_over_relaxation_time_by_axis_1e18_per_ohm_m_s": {"a": {"600 K": 0.0013, "900 K": 0.054}, "c": {"600 K": 0.0002, "900 K": 0.0073}}, "undoped_carriers_of_each_sign_per_cm3": {"600 K": 8400000000000000.0, "900 K": 3.8e+17}, "fermi_level_above_the_conduction_band_bottom_eV": {"300 K": [-0.11, -0.05, 0.02, 0.16], "600 K": [-0.28, -0.16, -0.03, 0.13], "900 K": [-0.47, -0.3, -0.12, 0.1]}, "conductivity_mass_in_electron_masses": {"300 K": [0.46, 0.46, 0.47, 0.54], "600 K": [0.52, 0.52, 0.53, 0.58], "900 K": [0.58, 0.58, 0.58, 0.63]}, "seebeck_mass_in_electron_masses": {"300 K": [1.9, 1.9, 2.0, 2.7], "600 K": [2.3, 2.3, 2.4, 2.8], "900 K": [2.6, 2.6, 2.6, 2.7]}, "highest_power_factor_over_relaxation_time_1e10_W_per_m_K2_s": {"300 K": 32, "600 K": 95, "900 K": 150}, "doping_at_that_power_factor_per_cm3": {"300 K": 1e+21, "600 K": 1e+21, "900 K": 1e+21}, "seebeck_coefficient_at_that_power_factor_microvolt_per_K": {"300 K": -79, "600 K": -140, "900 K": -181}, "with_a_coefficient_of_at_least_100_microvolt_per_K": {"highest_power_factor_over_relaxation_time_1e10_W_per_m_K2_s": {"300 K": 29}, "doping_at_that_power_factor_per_cm3": {"300 K": 5e+20}, "seebeck_coefficient_at_that_power_factor_microvolt_per_K": {"300 K": -101}}, "gap_of_these_bands_eV": 0.96}, "ground_state": {"method": "r²SCAN+rVV10", "program": "dft", "energy_above_hull_meV_per_atom": 6, "magnetic_order": "none"}, "notes_on_the_results": {"notes": ["The undoped crystal's own electrons and holes change the coefficient by 10 μV/K or more up to 10¹⁸ per cm³ at 900 K, and the second set's often at heavier doping and lower temperature too. Those values hang on the gap, and on giving electrons and holes the same relaxation time. r²SCAN usually makes a gap too narrow. HSE06 gives these bands a gap of 1.47 eV.", "The bands have a gap of 0.96 eV, against a gap of 0.97 eV without spin–orbit coupling.", "Within 0.3 eV of their bottom, the conduction bands have minima at a point near k = (0.26, 0.26, 0) (4 valleys) and at the zone-boundary point k = (0.5, 0, 0.5) (4 valleys, 0.22 eV higher). Here k is in the reciprocal axes of the conventional cell. Valleys with a barrier of under 15 meV between them count as one.", "The undoped values hang on the gap, and the coefficient above all on the assumption that electrons and holes have the same relaxation time. At 600 and 900 K the two sets disagree even in its sign, so the bands alone don't settle it. At 600 K they hold only for a perfect crystal, since a real one's defects can outnumber so few carriers. At 300 K the gap is too wide for the sums to give them.", "The highest power factor is sought among the dopings of 10¹⁷ to 10²¹ per cm³ that give the coefficient the carriers' own sign, and leave the Fermi level within 0.5 eV of the gap. At 300, 600 and 900 K it is still rising at one of those limits. At 300 K its coefficient is under 100 μV/K in size, so the carriers' own conduction of heat would leave a poor thermoelectric.", "The remaining notes are on the crystal's structure and ground state.", "Learned potentials relaxed some other structures of this formula and put them higher, and DFT didn't calculate them, so one may still be lower.", "At its size, the gap in r²SCAN+rVV10 is typically 20 to 40% too narrow, by our tests, and can be under half the real one."]}, "run_times": {"this_property": ["r²SCAN single point, 2 runs (6 atoms): 5 s (75 k-points) and 5 s (6×6×6 k-mesh) on 4 vCPUs (AMD EPYC).", "r²SCAN single point with band energies, 3 runs (6 atoms, 75 k-points): from 6 s (bands at 27 k-points) to 9 s (bands at 40 k-points) on 4 vCPUs (AMD EPYC), summing to 24 s.", "r²SCAN+SOC single point with band energies, 4 runs (6 atoms, 75 k-points): from 7 s (bands at 93 k-points) to 36 s (bands at 257 k-points) on 16 vCPUs, summing to 61 s.", "BoltzTraP2, band interpolation and Boltzmann transport (6 atoms, 3 bands, 489 irreducible k-points): 11 s on 4 vCPUs (AMD EPYC).", "BoltzTraP2, band interpolation and search for valleys (6 atoms, 3 bands, 489 irreducible k-points): 10 s on 4 vCPUs (AMD EPYC).", "Together these used 20 vCPU-minutes."]}}